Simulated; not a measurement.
{"formula": "Li2Se", "space_group": "Fm-3m", "property": "relaxed structure and ground state", "method": {"name": "vdW-DF3-opt2", "program": "VASP 6.6.1", "in_general": "The crystal is relaxed with density functional theory in VASP, a plane-wave PAW code, using vdW-DF3-opt2, a nonlocal van der Waals functional, with spin. DFT starts from a learned potential's guess (PET-MAD or PET-OMat) where that lies near the starting structure, and from the starting structure too where the guess goes far. A few collinear magnetic orders are tried wherever a moment survives, and the relaxation keeps the starting symmetry unless such an order lowers it. All this is at 0 K, for perfectly ordered crystals, without zero-point energy, spin–orbit coupling or a Hubbard U. VASP gives the energies, forces and stresses, and our own optimiser moves the atoms and the cell, with the stress corrected for the finite cutoff."}, "values": {"volume_Å3_per_atom": 17.66, "density_g_per_cm3": 2.91, "formation_energy_eV_per_atom": -1.299, "band_gap_eV": 2.91, "least_direct_gap_eV": 3.41, "magnetic_order": "none"}, "structure": {"cell": {"a": 5.962}, "sites": [["Li", "8c", 0.25, 0.25, 0.25], ["Se", "4a", 0, 0, 0]], "relaxed_in": "vdW-DF3-opt2", "starting_structure": "a measured one from the Crystallography Open Database", "before_relaxation": {"space_group": "Fm-3m", "cell": {"a": 6.005}, "sites": [["Li", "8c", 0.25, 0.25, 0.25], ["Se", "4a", 0, 0, 0]]}}, "measured": ["Measured at an unlisted temperature: a = 6.005 Å (Zintl et al., Zeitschrift für Elektrochemie und angewandte physikalische Chemie 40, 588, 1934; COD 1011373). Cells that old were often given in kX units, and so may be 0.2% too short. The relaxed volume is 2.1% smaller."], "notes_on_the_results": {"notes": ["Relaxed Li₂Se: space group Fm-3m, 3 atoms in the primitive cell, 17.66 Å³ per atom, 2.91 g/cm³", "Neighbours: Li has 4 Se at 2.58 Å [LiSe₄ tetrahedron]. Se has 8 Li at 2.58 Å [SeLi₈ cube]. The shortest Li–Li distance is 2.98 Å.", "Formation energy: −1.299 eV per atom, from bcc Li (space group Im-3m) and trigonal Se (space group P3_121).", "Magnetism: no moments survive from a start with parallel spins.", "Band gap (vdW-DF3-opt2): 2.91 eV, indirect, from Γ to X. The least direct gap is 3.41 eV, at Γ."]}, "run_times": {"this_calculation": ["VASP, vdW-DF3-opt2 single point, 2 runs (3 atoms): 8 s (7×7×7 k-mesh) and 12 s (5×5×5 k-mesh, spin-polarised, light settings) on 16 vCPUs (AMD EPYC).", "The learned potential PET-OMat, finite-difference Hessian to precondition DFT's relaxation (3 atoms): 12 s on 4 vCPUs (AMD EPYC).", "VASP, vdW-DF3-opt2 relaxation (3 atoms, 5×5×5 k-mesh, 3 steps): 19 s on 16 vCPUs (AMD EPYC).", "VASP, vdW-DF3-opt2 single point with band energies (3 atoms, 6×6×6 k-mesh, bands at 52 k-points): 15 s on 16 vCPUs (Intel Xeon).", "Together these used 15 vCPU-minutes."]}}